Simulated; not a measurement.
{"formula": "Li2YbGeO2S2", "space_group": "C2", "property": "effective masses", "method": {"name": "r²SCAN without spin–orbit coupling or phonons, as the bare bands' conductivity masses, averaged over each edge's carriers at 300 K", "program": "The DFT code and BoltzTraP2 26.3.1"}, "notes": ["A carrier's mass is the harmonic mean over directions.", "The distance to the next band is the least at one k-point, among the states within 0.1 eV of the edge.", "Spin–orbit coupling on its heavy atoms can change the masses markedly.", "Values are capped at 50 mₑ. A heavier mass is only rough, and the interpolation's noise can make it far too light.", "r²SCAN puts ytterbium's filled 4f states too high, so the holes here may be theirs where a real crystal's aren't.", "Coordinates of k are in the reciprocal axes of the conventional cell.", "The remaining notes are on the crystal's structure and ground state.", "r²SCAN binds trivalent Yb too weakly, by about 0.6 eV for each Yb atom beyond its usual error, and divalent YbCl₂ by 0.4, in our tests against measurement.", "r²SCAN puts ytterbium's filled 4f states too high, so the real gap may be much wider than r²SCAN's.", "The ground state's two gaps alone don't show whether spin–orbit coupling has inverted the bands.", "With spin–orbit coupling a gap in r²SCAN is usually too narrow, unless the bands are inverted, so it needn't be nearer the real one than the gap without."], "caution": "Some of these results are doubtful; see the notes after them.", "structure": {"cell": {"a": 9.262, "b": 5.567, "c": 5.669, "beta": 121.02}, "sites": [["Li", "4c", 0.2457, 0, 0.669], ["Yb", "2a", 0, 0.0643, 0], ["Ge", "2b", 0, 0.4458, 0.5], ["O", "4c", 0.1263, 0.2648, 0.4194], ["S", "4c", 0.148, 0.6872, 0.8578]], "relaxed_in": "r²SCAN", "starting_structure": "a calculated one from the Open Quantum Materials Database"}, "values": {"electron_mass_mₑ": 0.44, "electron_masses_by_direction_mₑ": {"at 15° from a": 0.39, "along b": 0.46, "at 15° from the normal to the ab plane": 0.48}, "electron_density_of_states_mass_mₑ": 0.43, "effective_density_of_conduction_states_at_300_K_per_cm3": 7.1e+18, "conduction_bottom_at": "Γ", "distance_to_the_next_conduction_band_eV": 1.3, "hole_mass_mₑ": "over 50", "hole_masses_by_direction_mₑ": {"at 6° from a": "over 50", "along b": "over 50", "at 6° from the normal to the ab plane": "over 50"}, "hole_density_of_states_mass_mₑ": "over 50", "valence_top_at": "zone-boundary point k = (1, 0, −0.5)", "distance_to_the_next_valence_band_eV": 0.0}, "ground_state": {"method": "r²SCAN", "program": "dft", "energy_above_hull_meV_per_atom": 117, "magnetic_order": "none"}, "notes_on_the_results": {"notes": ["The valence band comes within 0.02 eV of its top at Γ too.", "Holes, whose edge lies at the zone-boundary point k = (1, 0, −0.5): 360 mₑ at 6° from a, 520 along b and 580 at 6° from the normal to the ab plane, with a harmonic mean of 470. Their band comes within 0.02 eV of that edge at Γ, where the gap counts as direct. Their density-of-states mass, with all bands and valleys, is 87 mₑ. At the edge's own wavevector, the next band lies 0.01 eV lower. Among the states within 0.1 eV of the edge, that vertical distance falls to zero.", "HSE06 puts a band edge in another valley, so the masses may differ from these.", "The gap of these bands, 0.46 eV, is well under HSE06's, 2.30, so their edges may be other states than the real ones, or have other shapes.", "A check of the slopes at some points suggests that the interpolation makes the holes about 9% too heavy."], "on_the_method": {"known_error": "We have no test on bands as narrow as its holes', whose masses depend strongly on the functional, and whose real carriers often hop as small polarons."}}, "run_times": {"this_property": ["r²SCAN single point with band energies, 2 runs (8 atoms, 180 k-points): 21 s (bands at 152 k-points) and 24 s (bands at 129 k-points) on 4 vCPUs (Intel Xeon).", "r²SCAN single point with band energies, 3 runs (8 atoms, 180 k-points): from 10 s to 20 s (both of those: bands at 320 k-points) on 16 vCPUs, summing to 44 s.", "BoltzTraP2, band interpolation and Boltzmann transport (8 atoms, 8 bands, 438 irreducible k-points): 13 s on 4 vCPUs (AMD EPYC).", "Together these used 16 vCPU-minutes."]}}